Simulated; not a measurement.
{"formula": "Ca3Ga2N4", "space_group": "C2/c", "property": "point defect", "of": {"defect": "O on N's site", "site": ["N", "8f", 0.158, 0.0812, 0.568]}, "method": {"name": "HSE06 supercell at one k-point, with the atoms held where r²SCAN left them after a search in PBEsol, and corrected for its size", "program": "VASP 6.6.1, with our DFT code for the band gap and the permittivities, and pydefect 0.10.1 for the correction", "known_error": "Twenty donors' levels were 0.13 eV from measured ones on average, but the eight deeper than 0.1 eV were 0.3 off and the worst 1.2."}, "notes": ["Only the nearest neighbours are listed, so longer bonds may be left out.", "The remaining notes are on the crystal's structure and ground state.", "The gap in r²SCAN is typically 20 to 30% too narrow, by our tests."], "caution": "Some of these results are doubtful; see the notes after them.", "values": {"host_band_gap_eV": 3.18, "stable_charges": [1, -1], "transition_levels": [{"charges": "+1/-1", "above_valence_band_eV": 2.94, "below_conduction_band_eV": 0.24}]}, "structure": {"cell": {"a": 10.628, "b": 8.321, "c": 5.553, "beta": 91.19}, "sites": [["Ca", "4e", 0, 0.1016, 0.25], ["Ca", "8f", 0.1163, 0.3647, 0.5449], ["Ga", "8f", 0.203, 0.1192, 0.9054], ["N", "8f", 0.1178, 0.325, 0.0185], ["N", "8f", 0.158, 0.0812, 0.568]], "relaxed_in": "r²SCAN", "starting_structure": "a measured one from the Crystallography Open Database"}, "ground_state": {"method": "r²SCAN", "program": "our DFT code", "energy_above_hull_meV_per_atom": 0, "magnetic_order": "none"}, "notes_on_the_results": {"notes": ["Charges from +1 to −3 were calculated, in a supercell of 72 atoms whose images lie 10.0 Å apart. There, at one mean-value k-point, away from Γ, VASP relaxed 20 defect structures with PBEsol, and then, with r²SCAN, the best at each charge that the defect held. A relaxation stops, often at its first step in the second functional, once it is predicted to gain under 4 meV more in the first or 8 meV in the second, and that gain is counted. One that runs out of steps may have up to 50 meV left. The size correction (after Kumagai and Oba) uses a static permittivity of 16 to 23 by axis. Of two sites it is on the one that is lowest at a charge of +1, by 0.12 eV in PBEsol. Its other charges were started only there, and on another site its levels may differ.", "VASP then ran HSE06 on four of the defect's structures and on the perfect cell, with the atoms held. Those are the states that were stable in r²SCAN or might become so, and the hybrid hasn't tested any other charge. The valence-band top is the perfect cell's highest level, moved by r²SCAN's step from its k-point to the true top, and the gap of 3.2 eV is HSE06's by our DFT code.", "As the Fermi level rises through the gap, the defect's charge goes from +1 to −1. (+1/−1) lies 2.94 eV above the valence-band top and 0.24 eV below the conduction-band bottom. It takes more than one electron at once (negative U), and there the charge 0 lies 0.23 eV higher by a hydrogen-like estimate.", "Counting from the valence-band top, the study from r²SCAN's energies, in the same gap, has (+1/−1) at 2.86 eV. Not all of that study's levels are settled.", "At a charge of +1, it has 2 Ga at 2.02 Å and 4 Ca at 2.47 to 2.60 Å, where N had 2 Ga at 1.96 Å and 4 Ca at 2.40 to 2.53 Å. At a charge of −1, it has 2 Ga at 2.02 to 2.23 Å and 4 Ca at 2.38 to 2.60 Å, where N had 2 Ga at 1.96 Å and 4 Ca at 2.40 to 2.53 Å, and 2 N atoms have moved 0.8 to 1.0 Å off their sites.", "HSE06 often makes so wide a gap too narrow, by a few tenths of an eV or, in the widest, by over 2 eV, so levels may lie further from one edge or both than is given, and one just inside the true gap may be missed."]}, "run_times": {"this_property": ["Our DFT code, r²SCAN single point (18 atoms, 36 k-points): 9 s on 4 vCPUs (AMD EPYC).", "Our DFT code, HSE06 single point (18 atoms, 36 k-points): 60 s on 16 vCPUs (AMD EPYC).", "Our DFT code, r²SCAN single point with band energies (18 atoms, 90 k-points, bands at 4 k-points): 18 s on 4 vCPUs (AMD EPYC).", "Our DFT code, r²SCAN DFPT Γ-point phonons, permittivity and Born charges with their ground state (18 atoms, 72 k-points, further k-points of its own for the field's response): 47 s on 16 vCPUs (AMD EPYC).", "pydefect, finite-size charge corrections, 29 runs: 2 to 5 s each on 4 vCPUs, summing to 85 s.", "Its runs, timed or not, include those on the perfect crystal, and the semilocal search for the defect's structures."]}}